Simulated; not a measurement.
{"formula": "Fr2WF6", "space_group": "I4/mmm", "property": "electric field gradients and quadrupole couplings", "method": {"name": "r²SCAN+U (U = 3 eV on W)", "program": "dft", "known_error": "In our tests on 74 crystals, none a known magnet or with a U, 83 quadrupole couplings lay typically 10% from the measured ones, but small ones can be far off, and in four salts with nearly degenerate d orbitals Fe's Mössbauer splittings were mostly 1.6 to 3 times too large."}, "notes": ["The gradients are for atoms at rest. Vzz is the tensor's principal value of largest size. A site's number counts its element's sites in the structure's order.", "Spin–orbit coupling is left out, which can move the gradients at and beside W. In our tests it moved some heavy elements' by next to nothing, and Bi's in Bi₂Se₃ by over half.", "We haven't compared a gradient at Fr and W with measurement, so the known error doesn't cover it.", "The gradients are those of the magnetic state, whose order, uneven filling of the orbitals or slight distortion can give a site a gradient or an asymmetry that the structure's symmetry forbids. Where it makes a site's atoms differ, the largest is given.", "The remaining notes are on the crystal's structure and ground state.", "Nearly all the compounds of Fr from which the hull is built are copies of like elements' compounds, so a missing competing phase is likelier than usual.", "The gap in r²SCAN+U may be too narrow, but a U on Mo or W can also open a gap in a crystal that is really a metal.", "The magnetic orders were compared without spin–orbit coupling, which is strong on W, and can change which is lowest.", "r²SCAN+U can choose the wrong magnetic order, or give one to a crystal that really has none.", "With a U, an order of the d orbitals can distort a crystal far more than it really does."], "caution": "Some of these results are doubtful; see the notes after them.", "structure": {"cell": {"a": 6.45, "c": 9.752}, "sites": [["Fr", "4d", 0, 0.5, 0.25], ["W", "2a", 0, 0, 0], ["F", "4e", 0, 0, 0.2082], ["F", "8h", 0.2144, 0.2144, 0]], "relaxed_in": "r²SCAN+U (U = 3 eV on W)", "starting_structure": "a guess, made by putting other elements into another crystal's structure, with its cell estimated from like compounds, by learned potentials and a fit to DFT's volumes"}, "values": {"sites": {"Fr": {"Vzz_1e21_V_per_m2": 2.71, "asymmetry": 0.01}, "W": {"Vzz_1e21_V_per_m2": -26.7, "asymmetry": 0.0}, "F1": {"Vzz_1e21_V_per_m2": 8.49, "asymmetry": 0.0, "Vzz_axis": "along c (towards a neighbouring W)"}, "F2": {"Vzz_1e21_V_per_m2": 6.61, "asymmetry": 0.83, "Vzz_axis": "at right angles to c (towards a neighbouring W)"}}}, "ground_state": {"method": "r²SCAN+U", "program": "dft", "energy_above_hull_meV_per_atom": 0, "magnetic_order": "ferromagnetic", "kind_of_order_is_decided_in_this_method": false}, "notes_on_the_results": {"notes": ["By Löwdin's projections, F1's p orbital along the axis of Vzz holds 1.81 electrons, and the two across it 1.94 each on average; F2's p orbital along the axis of Vzz holds 1.81 electrons, and the two across it 1.91 each on average. These counts move charge from anions to cations, so they compare only between sites with like neighbours, and to about 0.03 electron. In our tests an imbalance of under 0.2 electron followed the gradient poorly.", "Where the asymmetry is near 1, Vzz's sign and axis say little.", "The remaining notes are on the crystal's structure and ground state.", "The crystal's relaxation began in space group Fm-3m with 9 atoms in the primitive cell, and didn't keep that symmetry.", "The lowest calculated mixture of competing phases rests on the fitted energy of W, with which that metal's compounds are usually off by 0.1 eV for each of its atoms, and seldom by over 0.3. Alloys and other metal-rich compounds of W are left out in r²SCAN+U, and one of them might lower the mixture.", "The magnetic order is undecided, since the lowest states are too close to rank with confidence.", "The electrons with a U may settle in several states, and this is the lowest that a search found in this cell."]}, "run_times": {"this_property": ["r²SCAN+U single point with electric field gradients (9 atoms, 200 k-points, spin-polarised): 24 s on 16 vCPUs (Intel Xeon).", "r²SCAN+U single point (9 atoms, 200 k-points, spin-polarised): 13 s on 16 vCPUs (AMD EPYC).", "Together these used 9.9 vCPU-minutes."]}}